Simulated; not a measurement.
{"step": "cyclo[C(CC)CCH(O)CCHCH]* → cyclo[CCCH(O)CCHCH]* + C2*", "face": "Mo(111)", "about": "Part of a network of reactions for the thermal atomic layer deposition of Mo on itself. The slab was cut from the crystal at rev-vdW-DF2's lattice (a = 3.149 Å), and is 9.7 Å thick, with its lowest 50% of atoms held. In rev-vdW-DF2 its surface energy is 8% above that of the lowest face that was tried, (110). In rev-vdW-DF2's tests of this slab with Cl, CO and an adatom, a finer k-mesh than the energies' moved an energy of adsorption by up to 0.03 eV (1.5%), a wider cell (where the site was the same) by 0.010 eV (0.6%), and more held layers by 0.06 eV (3.7%), where the percentages are of those energies' mean size.", "method": "Plane-wave PAW DFT in our DFT code. rev-vdW-DF2 made the structures and vibrations, from starts that learned potentials proposed, and r²SCAN+rVV10, optB88-vdW and RPBE are single points on those structures. optB88-vdW is close kin to rev-vdW-DF2, so their agreement shows little, and RPBE has no dispersion, so it binds large fragments too weakly. A star marks what is adsorbed. Each fragment is alone in its cell on a clean face, where a film that grows is crowded and rough. Energies are electronic, with no zero-point energy unless they say so. The slab is Mo84, with its lowest 42 atoms held, in a cell of 1.20 nm² by 25 Å, with a dipole correction. Its k-mesh is 2×2 shifted for structures and 3×3 shifted for energies, which are extrapolated from a Gaussian smearing of 0.2 eV. Each energy had a search for lower electronic states. rev-vdW-DF2's also tested for a magnet, and the other methods have spin only where it found one. Wavenumbers are with the slab held still, so by the reduced mass the stretch of a bond to one of its atoms is too low, by up to about half where that atom is much the lighter. Reactants and products are each at their lowest found, and apart, from runs that aren't among those timed here. Atoms count as bonded within 1.22 times the sum of their covalent radii plus 0.1 Å, and hollows of different stacking aren't told apart.", "search": "The learned potential PET-MAD began 18 scans and 40 guesses with the bonds half made, and refined the lowest, which it also tried at 24 other places. Another learned potential climbed from 32 copies of the lowest tops. DFT tried 2 of the lowest paths, and a lower one may exist. Moves between sites and conformers are taken to be faster than the step. One calculator jumped between all these structures, which is the likely cause of any warning on its trajectory's energy.", "known_errors": ["Against 15 barriers of small molecules on Ru, Rh, Ir and NiAl, derived from measurements (three are those of functionals that match molecular beams, one of them RPBE), the mean absolute error was 0.41 eV (46% of the mean size) in rev-vdW-DF2, 0.50 (55%) in r²SCAN+rVV10, 0.35 (39%) in optB88-vdW and 0.16 (18%) in RPBE. On average rev-vdW-DF2 put the 7 from the gas 0.56 eV (77%) too low, the 5 splittings on the surface 0.29 eV (31%) too low and the 3 recombinations 0.28 eV (22%) too high. In rev-vdW-DF2, 29 differences between them of over 0.2 eV (0.87 on average) were 58% off, and 86% had the right sign. So rev-vdW-DF2 missed our pass mark (0.2 eV and 25%, with differences under 50% off and 85% right in sign). RPBE met it. Trends between faces are barely tested. No measured case had a halogen, a precursor or a large ligand, or was on Mo or a silicide.", "A random 162 steps were searched again on PET-MAD alone, about three times as hard and from another seed. In rev-vdW-DF2 its top was over 0.1 eV lower (about 14% of a typical barrier) in 24, and that much higher in 11. Only 10 of the lower ones were converged saddles that lead to the products, and those were at most 0.5 eV lower.", "As a test of the program alone, VASP made r²SCAN+rVV10 single points on the same structures for 1099 steps of smaller fragments without spin. Its barriers differed from our DFT code's by a mean 0.004 eV (0.6% of their mean size), and by at most 0.03."], "outcome": "The top is a saddle that was converged on DFT's forces, with a negative curvature along its mode. DFT relaxations from its two sides gave the structures before and after it. Those could stop at 0.05 eV/Å, so either may be a shelf and no true minimum.", "top_above_the_reactants_eV": {"rev-vdW-DF2": 0.95, "r²SCAN+rVV10": 0.98, "optB88-vdW": 0.93, "RPBE": 0.96, "range": "0.05 eV, 5% of their mean size (0.05 eV without RPBE)"}, "reaction_energy_eV": {"rev-vdW-DF2": 0.07, "r²SCAN+rVV10": 0.01, "optB88-vdW": 0.04, "RPBE": 0.03, "range": "0.06 eV, of values near zero (0.06 eV without RPBE)", "signs": "too near zero to tell"}, "rates": {"about": "By transition-state theory, at kT/h over the highest in free energy of the top and the two sides, with no tunnelling, diffusion or count of equivalent paths. Where two fragments meet, a constant is per site, and is to be multiplied by both coverages. The adsorbate's atoms vibrate harmonically on a rigid slab, with imaginary modes and those under 50 cm⁻¹ raised to that, which understates the entropy of what is loosely bound.", "°C": [200, 300, 400], "forward": {"rev-vdW-DF2_zero_point_change_to_the_top_eV": -0.07, "rev-vdW-DF2_prefactor_over_the_top_at_300_°C_per_s": "6.3e+12", "log10_rate_constant_per_s": {"rev-vdW-DF2": [3.3, 5.0, 6.2], "r²SCAN+rVV10": [3.1, 4.8, 6.0], "optB88-vdW": [3.6, 5.3, 6.4], "RPBE": [3.3, 5.0, 6.2], "range": [0.5, 0.5, 0.4], "range_without_RPBE": [0.5, 0.5, 0.4]}}, "backward": {"rev-vdW-DF2_zero_point_change_to_the_top_eV": -0.01, "rev-vdW-DF2_prefactor_over_the_top_at_300_°C_per_s": "4.0e+12", "log10_rate_constant_per_s": {"rev-vdW-DF2": [3.3, 4.9, 6.1], "r²SCAN+rVV10": [2.4, 4.2, 5.4], "optB88-vdW": [3.2, 4.9, 6.0], "RPBE": [2.8, 4.5, 5.7], "range": [0.9, 0.7, 0.7], "range_without_RPBE": [0.9, 0.7, 0.7]}}}, "in_rev-vdW-DF2": {"apart": {"cyclo[C(CC)CCH(O)CCHCH]*": "C to 4 Mo (×2); C to 1 Mo (×3); C to 3 Mo (×2); O to 2 Mo", "C2*": "C to 4 Mo (×2)", "cyclo[CCCH(O)CCHCH]*": "O to 2 Mo; C to 2 Mo (×2); C to 1 Mo (×2); C to 3 Mo"}, "along_the_path": {"before": {"eV_against_the_top_on_the_structures_mesh": -0.94, "parting_C2–C3_Å": 1.5, "bonded": "C to 4 Mo (×2); C to 1 Mo (×3); C to 3 Mo (×2); O to 2 Mo"}, "top": {"eV_against_the_top_on_the_structures_mesh": 0.0, "parting_C2–C3_Å": 2.25, "bonded": "C to 4 Mo (×2); C to 1 Mo (×2); C to 3 Mo; O to 2 Mo; C to 2 Mo (×2)"}, "after": {"eV_against_the_top_on_the_structures_mesh": -0.05, "parting_C2–C3_Å": 2.6, "bonded": "C to 4 Mo (×2); C to 1 Mo (×3); C to 3 Mo; O to 2 Mo; C to 2 Mo"}}, "at_the_top": {"bonds_to_the_slab_Å": {"C1–Mo(s)": [2.17, 2.21, 2.25, 2.25], "C2–Mo(s)": [2.22, 2.23, 2.23, 2.24], "C3–Mo(s)": [2.18], "C4–Mo(s)": [2.26, 2.46, 2.51], "O7–Mo(s)": [2.11, 2.15], "C8–Mo(s)": [2.15, 2.45], "C9–Mo(s)": [2.52, 2.62], "C11–Mo(s)": [2.29]}, "own_bonds_Å": {"C1–C2": 1.41, "C3–C4": 1.4, "C4–C5": 1.55, "C5–O7": 1.44, "C5–C8": 1.54, "C8–C9": 1.44, "C3–C11": 1.42, "C9–C11": 1.46}, "bader_charge_e": -3.54, "bader_charges_e": {"C1": -0.82, "C2": -0.72, "C3": -0.21, "C4": -0.46, "C5": 0.47, "O7": -1.09, "C8": -0.48, "C9": -0.2, "C11": -0.14}, "work_function_eV": {"clean": 4.27, "with_it": 4.25}, "d_band_centre_of_the_bonded_atoms_when_clean_eV": -0.16, "largest_move_of_a_slab_atom_Å": 0.21, "wavenumbers_cm-1": "48 149 225 240 303 311 359 387 396 414 431 435 467 474 493 553 559 604 700 748 784 893 919 956 965 1017 1118 1122 1157 1221 1274 1288 1345 2902 2978 3093", "structure_Å": "C1 0.00 0.00 0.53; C2 1.05 -0.94 0.55; C3 2.63 -1.66 1.98; C4 2.85 -2.84 1.27; C5 4.17 -3.50 1.73; H6 4.19 -3.56 2.84; O7 4.28 -4.85 1.25; C8 5.28 -2.53 1.30; C9 5.03 -1.21 1.82; H10 5.87 -0.55 2.07; C11 3.73 -0.84 2.39; H12 3.63 0.02 3.05; Mo(s) 0.87 -0.14 -1.54; Mo(s) -1.83 0.33 -0.67; Mo(s) -0.82 -2.04 0.05; Mo(s) 0.04 2.11 0.05; Mo(s) 1.68 -2.69 -0.66; Mo(s) 3.22 -0.62 0.16; Mo(s) 2.53 -4.96 0.08; Mo(s) 5.05 -5.49 -0.65; Mo(s) 5.85 -1.17 -0.66; Mo(s) 6.74 -3.55 0.10"}}, "doubts": ["Some of these results are doubtful; see the notes after them."], "notes_on_the_results": {"doubts": ["On a rigid slab the saddle has no imaginary mode, so its lowest one is left out of the rates."]}, "run_times": ["a search for a fragment's poses with the learned potential PET-MAD (96 atoms): 1,193 s on 16 vCPUs (Intel Xeon).", "a search for a step's saddles with the learned potential PET-MAD (96 atoms): 1,748 s on 16 vCPUs (Intel Xeon).", "rev-vdW-DF2 search for a saddle and its ends in our DFT code, with the learned potential PET-MAD choosing the steps (96 atoms): 3,219 s on 16 vCPUs (Intel Xeon).", "rev-vdW-DF2 relaxation of a slab in our DFT code (84 atoms): 71 s on 16 vCPUs (Intel Xeon).", "rev-vdW-DF2 single point on a slab in our DFT code, with a search for lower electronic states, 3 runs (84 to 96 atoms): 55 to 929 s each on 16 vCPUs (AMD EPYC, Intel Xeon).", "r²SCAN+rVV10 single point on a slab in our DFT code, with a search for lower electronic states, 2 runs (84 to 96 atoms): 183 to 468 s each on 16 vCPUs (AMD EPYC, Intel Xeon).", "optB88-vdW single point on a slab in our DFT code, with a search for lower electronic states, 2 runs (84 to 96 atoms): 81 to 136 s each on 16 vCPUs (Intel Xeon).", "RPBE single point on a slab in our DFT code, with a search for lower electronic states, 2 runs (84 to 96 atoms): 88 to 168 s each on 16 vCPUs (AMD EPYC, Intel Xeon).", "searches for saddles and their ends with a learned potential, and not DFT (96 atoms): 31 s on one shared H100.", "rev-vdW-DF2 force constants of an adsorbate by finite differences in our DFT code, 2 runs (96 atoms): 816 to 1,846 s each on 16 vCPUs (AMD EPYC, Intel Xeon)."]}